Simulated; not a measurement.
{"formula": "K2PdICl3", "space_group": "Amm2", "property": "spin–orbit splittings at the band edges", "method": {"name": "r²SCAN with spin–orbit coupling", "program": "dft", "known_error": "In our tests on 11 semiconductors with no atom heavier than tellurium, r²SCAN's split-off energies were typically 5% under the measured ones (in Carrier and Wei, arXiv:cond-mat/0403409), while its gaps are usually too narrow, and its spin splittings have had only one test against measurement (Sakano et al., arXiv:1205.3005)."}, "notes": ["The bands, and so the gap, were made self-consistent with spin–orbit coupling, with no atom moved.", "Coordinates of k are in the reciprocal axes of the conventional cell."], "caution": "Some of these results are doubtful; see the notes after them.", "values": {"r²SCAN_gap_without_the_coupling_eV": 0.91, "r²SCAN_gap_with_the_coupling_eV": 0.85, "valence_top_at": "near k = (0, 0.08, 0)", "conduction_bottom_at": "zone-boundary point k = (0, 1, 0)", "valence_spin_splitting_meV": 5, "valence_spin_splitting_coefficient_α_eV_Å": 0.09, "conduction_spin_splitting_meV": 0, "conduction_spin_splitting_coefficient_α_eV_Å": 0.05}, "structure": {"cell": {"a": 4.161, "b": 10.949, "c": 9.302}, "sites": [["K", "4d", 0, 0.2237, 0], ["Pd", "2b", 0.5, 0, 0.2574], ["I", "2b", 0.5, 0, 0.5356], ["Cl", "2b", 0.5, 0, 0.0016], ["Cl", "4e", 0.5, 0.2115, 0.2557]], "relaxed_in": "r²SCAN+rVV10", "starting_structure": "a calculated one, made by putting other elements into a structure from the Materials Project or the Crystallography Open Database and relaxing it with the learned potential PET-OMat"}, "ground_state": {"method": "r²SCAN+rVV10", "program": "dft", "energy_above_hull_meV_per_atom": 35, "magnetic_order": "none"}, "notes_on_the_results": {"notes": ["r²SCAN's gap with the coupling, 0.85 eV, is well under HSE06's with spin–orbit coupling, 1.71, which can make the spin splittings many times too large.", "Without the coupling, neither edge is a threefold level that lies clear of the other bands, so no split-off energy is given.", "Spins at the valence edge: the band's two branches lie 5.1 meV apart. The edge lies 0.048 Å⁻¹ from Γ, where time reversal makes them meet, and 1.2 meV higher than the band there. Near Γ they part by 2αk, with a linear coefficient α of 0.09 eV Å along [1 0 0], 0.05 along [0 1 0], and next to nothing at right angles to both. The spins circle round the point at right angles to k, in Rashba's pattern. Their component along any one axis makes up at most 75% of their squared length, with each direction of k weighted by its splitting squared. Rashba's pattern makes up 93% of the spins' squared length, with the same weights.", "Spins at the conduction edge: the band's two branches lie within 1 meV of each other. Near the zone-boundary point k = (0, 1, 0) they part by 2αk, with a linear coefficient α of 0.05 eV Å along [0 1 0] and next to nothing across it. The spins keep mostly to one axis, along [1 0 0]. Their component along it makes up 99% of their squared length, with each direction of k weighted by its splitting squared. Rashba's pattern makes up 40% of the spins' squared length, with the same weights.", "The remaining notes are on the crystal's structure and ground state.", "In our tests on compounds of Rh, Ir, Pd, Pt or Au with oxygen or a halogen, so narrow a gap in r²SCAN+rVV10 was typically 45 to 65% narrower than HSE06's, which may itself be too wide."]}, "run_times": {"this_property": ["r²SCAN single point, 2 runs (7 atoms): 10 s (48 k-points) and 11 s (192 k-points) on 4 vCPUs.", "r²SCAN single point with band energies, 2 runs (7 atoms, 120 k-points): 18 s (bands at 23 k-points) and 31 s (bands at 116 k-points) on 4 vCPUs (Intel Xeon).", "r²SCAN+SOC single point with band energies (7 atoms, 72 k-points, with a search for the band edges over many further k-points): 15 s on 16 vCPUs (Intel Xeon).", "Together these used 8.7 vCPU-minutes."]}}